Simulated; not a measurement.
{"formula": "Y3TaO7", "space_group": "C222_1", "property": "point defect", "of": {"defect": "Ta vacancy"}, "method": {"name": "HSE06 supercell at one k-point, with the atoms held where r²SCAN left them after a search in PBEsol, and corrected for its size", "program": "VASP 6.6.1, with our DFT code for the band gap and the permittivities, and pydefect 0.10.1 for the correction", "known_error": "This sort of defect wasn't checked systematically, but donors' levels deeper than 0.1 eV were 0.3 eV from measured ones on average, and anion vacancies' 0.5 eV."}, "notes": ["Charges from +3 to −5 were calculated, in a supercell of 66 atoms whose images lie 9.8 Å apart. There, at one mean-value k-point, away from Γ, VASP relaxed 78 defect structures with PBEsol, and then, with r²SCAN, the best at each charge that the defect held. A relaxation stops, often at its first step in the second functional, once it is predicted to gain under 4 meV more in the first or 8 meV in the second, and that gain is counted. One that runs out of steps may have up to 50 meV left. The size correction (after Kumagai and Oba) uses a static permittivity of 22 to 24 by axis.", "The remaining notes are on the crystal's structure and ground state.", "In a wide-gap oxide of Ti, V, Nb, Ta, Mo or W, the gap in r²SCAN is typically 0 to 15% below the measured edge of absorption, by our tests."], "caution": "Some of these results are doubtful; see the notes after them.", "values": {"stable_charges": null, "transition_levels": null}, "structure": {"cell": {"a": 7.505, "b": 10.491, "c": 7.432}, "sites": [["Y", "4a", -0.0324, 0, 0], ["Y", "8c", 0.2328, 0.2675, 0.2579], ["Ta", "4a", 0.4982, 0, 0], ["O", "4b", 0, 0.1396, 0.25], ["O", "4b", 0, 0.433, 0.25], ["O", "4b", 0, 0.8712, 0.25], ["O", "8c", 0.1804, 0.3717, 0.5425], ["O", "8c", 0.2046, 0.3772, 0.9755]], "relaxed_in": "r²SCAN", "starting_structure": "a measured one from the Crystallography Open Database"}, "ground_state": {"method": "r²SCAN", "program": "our DFT code", "energy_above_hull_meV_per_atom": 0, "magnetic_order": "none"}, "notes_on_the_results": {"notes": ["The defect's levels aren't settled, since at a charge of +1 a run didn't finish or didn't settle. The study goes on without counting those runs of the defect, so none of the numbers below is settled. That leaves no calculated state at a charge of +1, though one there may be stable. It may lie far lower, so any formation energy below may be far too high, and any charge beyond those that were calculated is a guess.", "VASP then ran HSE06 on eight of the defect's structures and on the perfect cell, with the atoms held. Those are the states that were stable in r²SCAN or might become so, and the hybrid hasn't tested any other charge. The valence-band top is the perfect cell's highest level, moved by r²SCAN's step from its k-point to the true top, and the gap of 5.1 eV is HSE06's by our DFT code. These values leave out spin–orbit coupling, which narrows the ground state's gap by 0.07 eV.", "Its levels in HSE06 aren't settled, since not every run finished soundly.", "Counting from the valence-band top, the study from r²SCAN's energies, in the same gap, has (+3/+2) at 0.71 eV; (+2/0) unsettled at 1.36 eV; (0/−2) unsettled at 1.45 eV; (−2/−5) at 2.29 eV.", "These further numbers aren't settled. By HSE06's own states, at +3, +2, 0, −2, −3, −4 and −5, (+3/+2) lies 0.72 eV above the valence-band top, (+2/0) lies 1.47 eV above the valence-band top, (0/−2) lies 1.49 eV above the valence-band top, the metastable (−4/−5) lies 1.96 eV above the valence-band top and (−2/−5) lies 2.34 eV above the valence-band top.", "Another form of this crystal is 1 meV per atom lower, so this one may be unstable to a distortion that this supercell can't hold."]}, "run_times": {"this_property": ["Our DFT code, r²SCAN single point (22 atoms, 36 k-points): 15 s on 4 vCPUs (AMD EPYC).", "Our DFT code, HSE06 single point with band energies (22 atoms, 3×3×3 k-mesh, bands at 4 k-points): 82 s on 16 vCPUs (AMD EPYC).", "Our DFT code, r²SCAN single point with band energies (22 atoms, 64 k-points, bands at 4 k-points): 20 s on 4 vCPUs (AMD EPYC).", "Our DFT code, r²SCAN DFPT Γ-point phonons, permittivity and Born charges with their ground state (22 atoms, 36 k-points, further k-points of its own for the field's response): 81 s on 16 vCPUs (AMD EPYC).", "pydefect, finite-size charge corrections, 108 runs: 2 to 4 s each on 4 vCPUs, summing to 4.2 min.", "Its runs, timed or not, include those on the perfect crystal, and the semilocal search for the defect's structures."]}}